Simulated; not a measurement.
{"film": "amorphous In–Ga–Zn oxide (In:Ga:Zn = 2:2:1)", "defect": "one added H", "method": "Plane-wave PAW DFT in VASP 6.6.1, with the potentials In_d, Ga_d_GW, Zn, O and H, at 450 eV, in a periodic amorphous cell of about 72 metal atoms, made self-consistent at the one k-point (¼, ¼, ¼). Each run begins with a rough one in PBEsol, which in a charged cell gives a BRMIX warning, as it starts from neutral atoms. Every run is a single point at a structure that r²SCAN relaxed in our DFT code, in a cell that a learned potential had quenched. A defect's structure is a minimum from a search about one site. It needn't be the lowest there, nor its charge the stable one. The cell has one defect for about 100 O, and a uniform background cancels any charge. Its O are matched to the perfect film's by the least movement, which also names any vacant site, and a distance from the defect is from the nearest of that site and its H. r²SCAN and LAK are meta-GGAs, and HSE06 is a screened hybrid. A quadrupole coupling, as NMR sees it, is C_Q = eQV_zz/h, where V_zz is the largest principal value in size of the electric field gradient at the nucleus, with the atoms at rest and no spin. η is that tensor's asymmetry, from 0 to 1, and near 1 the sign of C_Q means little. Q is 2.85783 for ²H, −25.58 for ¹⁷O, 772 for ¹¹⁵In, 107 for ⁷¹Ga and 122 for ⁶⁷Zn, in mb (Pyykkö, Mol. Phys. 116, 1328, 2018), the last good to 8%. The cores are frozen, so their polarisation is left out. The atoms described are any H, any hydroxyl's O, the nearest metal to any H on metal and, where electrons are trapped, the nearby metal or pair of metals whose spheres gain most s electrons in r²SCAN. Beside an H, those must also match the metals that hold the electrons in our DFT code. If that leaves no O or no metal, the most changed one is added, which is that within 4 Å whose 1s level the defect moves most, up or down. In, Ga and Zn count as bonded to O within 2.65, 2.35 and 2.5 Å, and to H within 2.45, 2.2 and 2.25, and H to O within 1.3.", "film's_making": "The film is modelled by 8 cubic, periodic and stoichiometric cells of 168 atoms, with no surface and no hydrogen of their own. A learned potential cooled each from a melt, at 10 K/ps from 1,900 to 700 K, at no pressure. r²SCAN relaxed the cells to zero pressure, though a cube keeps a shear stress of about 1 GPa, and aged them: it put a vacancy (neutral, and +2) or a proton at each O, or a hydride beside each metal atom, relaxed, undid that and relaxed again, and kept any form that was over 0.04 eV lower with no O–O or metal–metal bond. A wider search can still find lower ones. A sputtered or ALD film isn't made so, and its structure may differ.", "known_errors": "Against PySCF's r²SCAN with all electrons in 11 small molecules, the gradients at In, Ga and Zn were on average 10 to 12% too small with the usual potentials, and 2 to 4% with semicore ones, which free the next s and p shells. With either they were about 4% too small at O, and 3% too large at H. In four cells of amorphous InGaZnO₄, semicore potentials raised In's by 10%, Ga's by 9% and Zn's by 4%. No value here is corrected for that. In five defects' cells with the usual potentials, a cutoff of 600 eV or four k-points moved an element's in r²SCAN by under 1% on average. No larger cell was tried, and no second code has repeated a film.", "lab_check": "Against seven measured couplings of Zn, Ga and O in crystalline oxides and hydroxides, r²SCAN's median miss was 20%, which misses our bar of 15%, LAK's 20% and HSE06's 18%. r²SCAN's were 20 to 26% too small at three Ga, 43% at the one Zn, and up to 17% too large at three O. With semicore potentials, which we tried afterwards, its median miss was 18%. We found none at In or H, or in a film.", "series": "Quadrupole couplings: added H atoms in amorphous In–Ga–Zn oxide (In:Ga:Zn = 2:2:1)", "cell": {"name": "cell 3, site 73", "atoms_with_no_defect": "In28 Ga28 Zn14 O98", "side_Å": 12.84, "film's_density_g/cm³": 5.88}, "charge": "+1", "hydrogen_is": "a hydroxyl", "atoms_within_4_Å_of_the_defect_or_described_below,_by_their_numbers_in_this_cell,_xyz_in_Å": "H 168: 0.00 0.00 0.00; O 136: -0.32 -0.68 -0.64; O 132: -0.72 1.14 1.04; In 23: -2.22 -0.32 0.49; Ga 41: -0.69 2.50 -0.22; In 24: 1.06 -2.35 -0.50; O 129: 1.00 -1.80 1.68; In 4: 0.27 0.06 -2.72; O 106: -0.68 1.87 -1.96; Ga 49: 2.43 -0.51 1.54; O 73: 2.87 -1.37 -0.12; O 89: 2.17 1.39 -2.00; O 97: 1.40 -1.71 -2.53; O 114: 1.67 0.66 2.94; In 21: -0.41 1.19 3.26; O 163: 3.22 1.07 0.84; O 133: -2.24 -2.33 1.37; O 101: -3.35 1.43 -0.35; O 159: 0.83 3.58 -0.10; O 121: -1.36 -1.19 -3.25; O 126: -0.59 -3.61 -0.82; In 22: 2.74 2.70 -0.48; O 130: -3.59 -1.12 -1.07", "nuclei": [{"nucleus": "²H of atom 168", "is": "a hydroxyl's H", "neighbours_(and_how_many_O_each_metal_has)": "nearest O at 0.988 and 1.71 Å; its O has In at 2.17 Å (6 O), In at 2.24 Å (6 O), In at 2.28 Å (6 O)", "C_Q_MHz": {"r²SCAN": 0.223, "LAK": 0.221, "HSE06": 0.225}, "η": {"r²SCAN": 0.04, "LAK": 0.05, "HSE06": 0.04}}, {"nucleus": "¹⁷O of atom 136", "is": "a hydroxyl's O", "neighbours_(and_how_many_O_each_metal_has)": "In at 2.17 Å (6 O), In at 2.24 Å (6 O), In at 2.28 Å (6 O); H at 0.988 Å", "from_the_defect_Å": 0.99, "in_the_perfect_film": "In at 2.11 Å (6 O), In at 2.16 Å (6 O), In at 2.27 Å (6 O), In at 2.39 Å (6 O)", "moved_from_there_Å": 0.85, "in_the_perfect_film_in_r²SCAN": {"C_Q_MHz": -2.12, "η": 0.4}, "C_Q_MHz": {"r²SCAN": -4.36, "LAK": -4.73, "HSE06": -4.31}, "η": {"r²SCAN": 0.66, "LAK": 0.58, "HSE06": 0.69}}, {"nucleus": "¹¹⁵In of atom 23", "is": "the most changed metal within 4 Å", "neighbours": "O at 2.17, 2.19, 2.22, 2.24, 2.24 and 2.25 Å; nearest metal Ga at 2.93 Å", "from_the_defect_Å": 2.3, "in_the_perfect_film": "O at 2.11, 2.11, 2.20, 2.29, 2.31 and 2.35 Å; nearest metal Ga at 2.97 Å", "moved_from_there_Å": 0.13, "in_the_perfect_film_in_r²SCAN": {"C_Q_MHz": 178, "η": 0.37}, "C_Q_MHz": {"r²SCAN": -112, "LAK": -110, "HSE06": -119}, "η": {"r²SCAN": 0.18, "LAK": 0.18, "HSE06": 0.2}}], "other_atoms_within_4_Å": {"columns": "the atom (and its neighbours), its distance from the defect in Å, C_Q in MHz in the perfect film in r²SCAN, the same here in r²SCAN, LAK and HSE06, and η here in r²SCAN", "rows": ["O 132 (In2Ga) 1.71 5.34 4.56 -4.41 4.78 0.99", "Ga 41 (4 O) 2.61 12.9 11.8 11.9 12.3 0.49", "In 24 (6 O) 2.63 -265 -195 -196 -205 0.69", "O 129 (InGa2) 2.66 5.00 5.06 4.75 5.23 0.73", "In 4 (6 O) 2.73 -255 200 198 212 0.92", "O 106 (InGa2) 2.79 5.40 5.20 4.87 5.41 0.69", "Ga 49 (5 O) 2.92 13.8 12.9 12.9 13.2 0.38", "O 73 (In2GaZn) 3.18 2.71 2.41 2.22 2.51 0.57", "O 89 (In2Ga) 3.26 5.59 5.64 5.31 5.84 0.23", "O 97 (In2Ga) 3.36 3.86 5.35 4.99 5.56 0.10", "O 114 (InGa2Zn) 3.44 3.14 3.16 2.98 3.33 0.42", "In 21 (6 O) 3.49 138 139 136 144 0.26", "O 163 (In2GaZn) 3.49 -1.63 1.85 1.81 -1.95 0.93", "O 133 (InGaZn) 3.51 5.46 5.70 5.32 5.91 0.07", "O 101 (In2Ga, was In3Ga) 3.66 3.07 3.68 3.36 3.94 0.43", "O 159 (In2GaZn) 3.67 -1.60 -1.43 -1.35 -1.52 0.64", "O 121 (In2Ga, was In3Ga) 3.72 2.67 5.14 4.73 5.39 0.26", "O 126 (In2GaZn, was InGaZn) 3.74 5.41 2.81 2.61 2.95 0.88", "In 22 (6 O) 3.88 -137 -150 -148 -158 0.74", "O 130 (In3Ga) 3.91 -1.45 -1.43 -1.39 -1.45 0.84"]}, "run_times": ["r²SCAN ground state, with core levels and field gradients, in VASP, 2 runs (168 to 169 atoms): 775 to 794 s each on 16 vCPUs (AMD EPYC).", "LAK ground state, with core levels and field gradients, in VASP (169 atoms): 902 s on 16 vCPUs (AMD EPYC).", "HSE06 ground state, with core levels and field gradients, in VASP (169 atoms): 3,477 s on 16 vCPUs (Intel Xeon)."]}